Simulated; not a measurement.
{"formula": "Cs3PrAc2Se6", "space_group": "C2/m", "property": "Bader charges", "method": {"name": "r²SCAN+rVV10, with Bader's analysis of the density", "program": "our DFT code", "known_error": "In our tests on ten compounds of lanthanides with 4f in the core, our DFT code's charge on the lanthanide was 0.03 to 0.08 e higher than VASP's, and no other element's differed by more."}, "notes": ["A Bader charge is not an oxidation state: in a salt it's usually smaller, and in an alloy it also counts how the atoms share the space.", "Our own script averages the atoms' charges, and gives any maximum of the density on a bond between two like atoms of a non-metal or metalloid to those atoms.", "The values leave out spin–orbit coupling.", "The remaining notes are on the crystal's structure and ground state.", "Pr is calculated as trivalent, with its 4f electrons held in the core, so their moment and levels are left out. Its PAW file is pslibrary's, regenerated with an added f projector that was set by agreement with VASP.", "The gap in r²SCAN+rVV10 is usually too narrow, but the 4f levels that are left out, above all Pr's and Tb's, can really lie inside a wide gap, and make the real one narrower still.", "With spin–orbit coupling a gap in r²SCAN+rVV10 is usually too narrow, so it needn't be nearer the real one than the gap without.", "The ground state's values with spin–orbit coupling are our DFT code's without it, plus the changes that VASP finds in r²SCAN, since our DFT code can't add it with our PAW files that hold 4f electrons in the core."], "caution": "The crystal's structure or ground state is in some doubt; see the notes after the results.", "structure": {"cell": {"a": 7.841, "b": 13.58, "c": 8.748, "beta": 107.39}, "sites": [["Cs", "2a", 0, 0, 0], ["Cs", "4g", 0, 0.332, 0], ["Pr", "2d", 0, 0.5, 0.5], ["Ac", "4h", 0, 0.1665, 0.5], ["Se", "4i", 0.2422, 0, 0.6975], ["Se", "8j", 0.2275, 0.3381, 0.6968]], "relaxed_in": "r²SCAN+rVV10", "starting_structure": "a calculated one from the Alexandria database"}, "values": {"mean_charges_e": {"Cs": 0.78, "Pr": 1.91, "Ac": 2.01, "Se": -1.38}, "mean_basin_volumes_Å3": {"Cs": 39.7, "Pr": 21.4, "Ac": 26.3, "Se": 41.8}}, "ground_state": {"method": "r²SCAN+rVV10", "program": "our DFT code", "energy_above_hull_meV_per_atom": 4, "magnetic_order_without_4f_moments": "none"}, "notes_on_the_results": {"notes": ["The remaining notes are on the crystal's structure and ground state.", "The ground state's band edges weren't searched for again with spin–orbit coupling, so its gap with that may be too wide."]}, "run_times": {"this_property": ["Our DFT code, r²SCAN+rVV10 single point with Bader charges (12 atoms, 100 k-points): 23 s on 16 vCPUs (Intel Xeon)."]}}